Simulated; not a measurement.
{"material": "amorphous Co₆₄Zr₁₇B₁₂Fe₇", "nominal_atomic_percent": {"B": 12.0, "Co": 64.0, "Fe": 7.0, "Zr": 17.0}, "how_its_cells_were_made": "The learned potential PET-OMat-S 1.0 cooled 4 melts of about 100 atoms (starting temperature 2900 to 3600 K) at 80 to 98 K/ps, with its pressure corrected to DFT's, to 45% of their starting temperature, and then to 300 K in a few ps. VASP, in r²SCAN at one k-point, with collinear spin from a ferromagnetic start, then relaxed each glass's atoms and volume at 0 K. So fast a quench leaves more disorder than a real glass has, and the composition may really crystallise or unmix.", "cell": "Number 3 of 4. One cell's values scatter about the glass's.", "atoms_in_the_cell": {"B": 12, "Co": 64, "Fe": 7, "Zr": 17}, "structure": {"method": "A learned potential's quench, relaxed in r²SCAN by VASP.", "cubic_cell_side_angstrom": 10.674, "positions_angstrom": {"B": [[6.7, 7.49, 10.43], [7.37, 5.49, 1.94], [2.74, 5.09, 4.66], [5.89, 2.34, 7.01], [0.42, 10.66, 5.53], [10.04, 7.93, 1.17], [5.33, 9.05, 2.17], [1.24, 2.85, 7.61], [8.08, 5.05, 7.57], [2.77, 0.26, 8.53], [3.97, 8.37, 4.74], [2.34, 6.74, 1.07]], "Co": [[3.67, 10.28, 1.44], [5.62, 4.49, 2.35], [1.91, 4.13, 6.31], [8.11, 4.79, 5.52], [5.99, 9.28, 0.29], [4.01, 7.75, 6.77], [4.56, 0.77, 7.74], [0.03, 3.23, 0.16], [9.13, 0.74, 6.04], [9.09, 6.77, 7.02], [3.63, 8.13, 0.25], [3.66, 7.98, 2.71], [5.83, 8.18, 3.98], [1.34, 4.46, 8.73], [1.89, 6.55, 9.78], [0.45, 1.3, 3.93], [4.4, 6.14, 3.91], [7.95, 0.17, 0.48], [4.21, 10.06, 9.74], [7.48, 4.03, 9.41], [6.1, 4.37, 7.56], [1.91, 6.4, 7.35], [9.75, 9.94, 4.15], [3.43, 1.63, 3.56], [0.25, 7.81, 8.01], [6.47, 5.37, 0.2], [8.65, 2.3, 10.29], [3.88, 5.51, 6.41], [10.08, 4.3, 7.08], [7.27, 6.49, 8.83], [7.74, 3.87, 3.31], [6.92, 0.57, 6.99], [6.88, 6.09, 3.79], [1.63, 3.32, 4.17], [4.43, 2.28, 1.49], [9.68, 3.3, 4.52], [4.96, 3.76, 10.48], [0.13, 8.43, 5.71], [2.37, 7.19, 4.94], [4.09, 5.87, 1.28], [2.67, 8.57, 8.7], [0.14, 2.18, 6.13], [10.34, 9.94, 1.74], [4.61, 10.29, 3.71], [3.42, 3.94, 2.92], [1.88, 10.25, 10.4], [1.96, 5.91, 2.87], [8.08, 2.85, 7.44], [1.58, 8.51, 1.6], [8.42, 6.7, 0.69], [3.63, 1.51, 10.21], [8.56, 0.51, 8.59], [5.93, 7.16, 1.67], [0.56, 8.4, 10.2], [6.86, 2.86, 1.11], [4.78, 9.72, 6.02], [10.64, 7.78, 3.24], [7.46, 2.36, 5.26], [6.05, 2.09, 3.33], [10.14, 2.5, 8.59], [0.05, 3.91, 2.51], [8.81, 4.26, 1.03], [5.15, 1.27, 5.41], [8.58, 7.59, 4.75]], "Fe": [[8.74, 9.13, 6.74], [0.29, 6.11, 1.21], [5.98, 0.44, 1.76], [9.19, 5.88, 2.95], [10.26, 0.64, 10.47], [1.56, 1.9, 9.41], [2.22, 9.19, 6.48]], "Zr": [[4.55, 6.27, 9.1], [5.13, 3.84, 5.06], [6.41, 6.73, 6.3], [9.81, 5.56, 9.42], [1.91, 9.73, 3.79], [2.55, 1.27, 6.06], [3.76, 3.28, 8.13], [8.88, 1.51, 2.49], [6.03, 9.09, 8.31], [0.34, 10.46, 7.98], [6.21, 1.49, 9.51], [8.8, 8.75, 9.71], [7.14, 10.31, 4.65], [2.41, 4.21, 0.42], [1.6, 1.47, 1.61], [0.16, 5.74, 5.09], [7.99, 8.72, 2.26]]}}, "density": {"method": "The volume that VASP's r²SCAN gave after the learned potential's quench.", "known_error": "Against 31 measured amorphous metals it was 3% high on average, and its root-mean-square error in a change was 9%.", "g_per_cm3": 7.98}}